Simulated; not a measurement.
{"material": "amorphous Hf₀.₉Ca₀.₁O₁.₉ on 4H-SiC", "family": "amorphous insulators on GaN and silicon carbide", "design": {"channel": "4H-SiC", "host": "Hf", "guest": "Ca", "share": 0.1, "nitrogen": 0}, "what": "one periodic stack of amorphous Hf₀.₉Ca₀.₁O₁.₉ and 4H-SiC(0001), with two interfaces", "formula": "Ca3Hf29C120H24O73Si120", "method": "Quenched from the melt with the learned potential PET-MAD, and partly relaxed in r²SCAN with the channel's inner planes held. The barriers use this stack's line-up, HSE06 edges for the channel, and dielectric-dependent PBE0 edges for the vibrating glass. The channel is two mirrored halves, whose backs are capped with hydrogen and face each other across a gap.", "check_against_measurements": {"summary": "Barriers for holes were compared with 18 photoemission values from three groups, mostly of simple oxides on GaN. A change of insulator within one group's values was 0.63 eV off, against 1.03 eV for predicting no change, but among the metal oxides alone it was hardly better than predicting no change. Barriers for electrons failed the same check (1.6 eV off, no better than no change), and oxynitrides, the interface's own dipole and the other properties are unchecked.", "properties": {"barrier for holes": {"bar": "missed, with an error in a change of 0.63 eV, where 0.5 was allowed and predicting no change gives 1.03", "least_change_taken_as_resolved": "0.65 eV"}}, "failed": {"barrier for electrons": "an error in a change of 1.63 eV, against a bar of 0.50 and 1.60 for predicting no change"}}, "known_limit": "Against 12 measured cases on GaN and SiC, ten of this method's conduction edges were within about 0.8 eV, as often high as low. MgO's was about 3 eV too low, and that of an oxide of Al and Ti 1.5 eV too high. So a change in the barrier for electrons between insulators was no better than predicting none.", "caveats": ["By our own rule, a cell is partly crystallised if its cations' strongest Bragg peak is over half a perfect crystal's. Glassy ones have 0.15 to 0.4 of it, and some lie between.", "The hybrid's gaps of these glasses can miss those of real films by about 2 eV either way. Silica's is 9.9 eV against a measured 8.9 (Afanas'ev and Stesmans, 2000), and MgO's barriers on GaN are 2.3 eV for holes and 0.1 for electrons, against a measured 1.2 and 2.8 (Supardan and colleagues, 2019)."], "against_photoemission": "This very pair wasn't compared. In the check's HfO₂ on 4H-SiC, the insulator's conduction edge over the channel's valence edge is 0.23 eV above one group's measured value, and the barrier for holes is 0.57 eV above one group's measured value. This design may miss by another amount.", "quench_ps": 13.8, "partly_crystallised": false, "strongest_bragg_peak_of_the_cations": 0.489, "barriers_ev": {"electrons": 0.753, "holes": 2.346}, "r2scan_gap_at_one_k_point_ev": 3.013, "largest_force_left_ev_angstrom": 0.831, "structure_from_learned_potential": {"lattice_angstrom": [[9.228, 5.328, 0.0], [-9.228, 5.328, 0.0], [0.0, 0.0, 43.623]], "sites_fractional": [["Si", 0.9985, 0.5012, 0.628], ["Si", 0.1642, 0.831, 0.6269], ["Si", 0.0016, 0.0042, 0.6272], ["Si", 0.1698, 0.3433, 0.6301], ["Si", 0.3396, 0.6731, 0.6283], ["Si", 0.332, 0.1652, 0.63], ["Si", 0.4968, 0.4997, 0.6286], ["Si", 0.67, 0.8362, 0.6274], ["Si", 0.4961, 0.0015, 0.6283], ["Si", 0.664, 0.3346, 0.6272], ["Si", 0.8306, 0.668, 0.6284], ["Si", 0.8294, 0.1641, 0.6311], ["C", 0.1684, 0.666, 0.6137], ["C", 0.3306, 1.0, 0.6138], ["C", 0.1691, 0.1729, 0.6155], ["C", 0.3349, 0.5045, 0.6138], ["C", 0.5038, 0.8389, 0.6139], ["C", 0.4962, 0.333, 0.614], ["C", 0.6647, 0.6667, 0.6142], ["C", 0.834, 0.0024, 0.6136], ["C", 0.6649, 0.167, 0.6147], ["C", 0.8324, 0.5027, 0.6139], ["C", 0.9977, 0.8336, 0.6138], ["C", 0.9975, 0.3325, 0.6154], ["Si", 0.1671, 0.6661, 0.5705], ["Si", 0.3331, 0.0004, 0.5705], ["Si", 0.1676, 0.1685, 0.5713], ["Si", 0.3334, 0.5005, 0.5706], ["Si", 0.5007, 0.8344, 0.5705], ["Si", 0.4987, 0.333, 0.5707], ["Si", 0.6663, 0.6665, 0.5705], ["Si", 0.8333, 0.0008, 0.5705], ["Si", 0.6666, 0.1665, 0.571], ["Si", 0.8333, 0.5007, 0.5705], ["Si", 0.9992, 0.833, 0.5704], ["Si", 0.9994, 0.3326, 0.5714], ["C", 0.1667, 0.5, 0.5562], ["C", 0.3333, 0.8333, 0.5562], ["C", 0.1667, 1.0, 0.5562], ["C", 0.3333, 0.3333, 0.5562], ["C", 0.5, 0.6667, 0.5562], ["C", 0.5, 0.1667, 0.5562], ["C", 0.6667, 0.5, 0.5562], ["C", 0.8333, 0.8333, 0.5562], ["C", 0.6667, 1.0, 0.5562], ["C", 0.8333, 0.3333, 0.5562], ["C", 0.0, 0.6667, 0.5562], ["C", 0.0, 0.1667, 0.5562], ["Si", 0.1667, 0.5, 0.5128], ["Si", 0.3333, 0.8333, 0.5128], ["Si", 0.1667, 1.0, 0.5128], ["Si", 0.3333, 0.3333, 0.5128], ["Si", 0.5, 0.6667, 0.5128], ["Si", 0.5, 0.1667, 0.5128], ["Si", 0.6667, 0.5, 0.5128], ["Si", 0.8333, 0.8333, 0.5128], ["Si", 0.6667, 1.0, 0.5128], ["Si", 0.8333, 0.3333, 0.5128], ["Si", 0.0, 0.6667, 0.5128], ["Si", 0.0, 0.1667, 0.5128], ["C", 0.1667, 0.6667, 0.4983], ["C", 0.3333, 0.0, 0.4983], ["C", 0.1667, 0.1667, 0.4983], ["C", 0.3333, 0.5, 0.4983], ["C", 0.5, 0.8333, 0.4983], ["C", 0.5, 0.3333, 0.4983], ["C", 0.6667, 0.6667, 0.4983], ["C", 0.8333, 0.0, 0.4983], ["C", 0.6667, 0.1667, 0.4983], ["C", 0.8333, 0.5, 0.4983], ["C", 0.0, 0.8333, 0.4983], ["C", 0.0, 0.3333, 0.4983], ["Si", 0.1667, 0.6667, 0.455], ["Si", 0.3333, 0.0, 0.455], ["Si", 0.1667, 0.1667, 0.455], ["Si", 0.3333, 0.5, 0.455], ["Si", 0.5, 0.8333, 0.455], ["Si", 0.5, 0.3333, 0.455], ["Si", 0.6667, 0.6667, 0.455], ["Si", 0.8333, 0.0, 0.455], ["Si", 0.6667, 0.1667, 0.455], ["Si", 0.8333, 0.5, 0.455], ["Si", 0.0, 0.8333, 0.455], ["Si", 0.0, 0.3333, 0.455], ["C", 1.0, 0.5, 0.4407], ["C", 0.1667, 0.8333, 0.4407], ["C", 0.0, 0.0, 0.4407], ["C", 0.1667, 0.3333, 0.4407], ["C", 0.3333, 0.6667, 0.4407], ["C", 0.3333, 0.1667, 0.4407], ["C", 0.5, 0.5, 0.4407], ["C", 0.6667, 0.8333, 0.4407], ["C", 0.5, 1.0, 0.4407], ["C", 0.6667, 0.3333, 0.4407], ["C", 0.8333, 0.6667, 0.4407], ["C", 0.8333, 0.1667, 0.4407], ["Si", 1.0, 0.5, 0.3973], ["Si", 0.1667, 0.8333, 0.3973], ["Si", 0.0, 0.0, 0.3973], ["Si", 0.1667, 0.3333, 0.3973], ["Si", 0.3333, 0.6667, 0.3973], ["Si", 0.3333, 0.1667, 0.3973], ["Si", 0.5, 0.5, 0.3973], ["Si", 0.6667, 0.8333, 0.3973], ["Si", 0.5, 1.0, 0.3973], ["Si", 0.6667, 0.3333, 0.3973], ["Si", 0.8333, 0.6667, 0.3973], ["Si", 0.8333, 0.1667, 0.3973], ["C", 0.1667, 0.6667, 0.3829], ["C", 0.3333, 0.0, 0.3829], ["C", 0.1667, 0.1667, 0.3829], ["C", 0.3333, 0.5, 0.3829], ["C", 0.5, 0.8333, 0.3829], ["C", 0.5, 0.3333, 0.3829], ["C", 0.6667, 0.6667, 0.3829], ["C", 0.8333, 0.0, 0.3829], ["C", 0.6667, 0.1667, 0.3829], ["C", 0.8333, 0.5, 0.3829], ["C", 0.0, 0.8333, 0.3829], ["C", 0.0, 0.3333, 0.3829], ["H", 0.1667, 0.6667, 0.3583], ["H", 0.3333, 0.0, 0.3583], ["H", 0.1667, 0.1667, 0.3583], ["H", 0.3333, 0.5, 0.3583], ["H", 0.5, 0.8333, 0.3583], ["H", 0.5, 0.3333, 0.3583], ["H", 0.6667, 0.6667, 0.3583], ["H", 0.8333, 0.0, 0.3583], ["H", 0.6667, 0.1667, 0.3583], ["H", 0.8333, 0.5, 0.3583], ["H", 0.0, 0.8333, 0.3583], ["H", 0.0, 0.3333, 0.3583], ["Si", 0.0028, 0.5038, 0.0], ["Si", 0.1705, 0.8364, 0.9995], ["Si", 0.0001, 0.0031, 0.9986], ["Si", 0.169, 0.3324, 0.9992], ["Si", 0.3327, 0.668, 0.9997], ["Si", 0.333, 0.1663, 0.0003], ["Si", 0.5008, 0.5054, 0.9992], ["Si", 0.6711, 0.8372, 0.0001], ["Si", 0.5027, 0.9963, 0.9998], ["Si", 0.6655, 0.3316, 0.9996], ["Si", 0.8316, 0.6656, 0.9996], ["Si", 0.8337, 0.1702, 0.9997], ["C", 0.1679, 0.669, 0.0146], ["C", 0.336, 0.0014, 0.0145], ["C", 0.1662, 0.1662, 0.0143], ["C", 0.3331, 0.5007, 0.0139], ["C", 0.5013, 0.8301, 0.0145], ["C", 0.5004, 0.3365, 0.0132], ["C", 0.6681, 0.6683, 0.0143], ["C", 0.8356, 0.0036, 0.0144], ["C", 0.667, 0.1677, 0.0146], ["C", 0.8332, 0.4999, 0.014], ["C", 0.9997, 0.8346, 0.0126], ["C", 0.0032, 0.3362, 0.0134], ["Si", 0.1671, 0.6672, 0.0577], ["Si", 0.3338, 0.0002, 0.0575], ["Si", 0.1661, 0.1664, 0.0576], ["Si", 0.3333, 0.5001, 0.0574], ["Si", 0.5001, 0.8325, 0.0576], ["Si", 0.5002, 0.334, 0.0572], ["Si", 0.6667, 0.6668, 0.0576], ["Si", 0.8338, 0.0007, 0.0575], ["Si", 0.6666, 0.1669, 0.0576], ["Si", 0.8332, 0.4999, 0.0575], ["Si", 0.9999, 0.8337, 0.057], ["Si", 0.0007, 0.3339, 0.0573], ["C", 0.1667, 0.5, 0.072], ["C", 0.3333, 0.8333, 0.072], ["C", 0.1667, 1.0, 0.072], ["C", 0.3333, 0.3333, 0.072], ["C", 0.5, 0.6667, 0.072], ["C", 0.5, 0.1667, 0.072], ["C", 0.6667, 0.5, 0.072], ["C", 0.8333, 0.8333, 0.072], ["C", 0.6667, 1.0, 0.072], ["C", 0.8333, 0.3333, 0.072], ["C", 0.0, 0.6667, 0.072], ["C", 0.0, 0.1667, 0.072], ["Si", 0.1667, 0.5, 0.1154], ["Si", 0.3333, 0.8333, 0.1154], ["Si", 0.1667, 1.0, 0.1154], ["Si", 0.3333, 0.3333, 0.1154], ["Si", 0.5, 0.6667, 0.1154], ["Si", 0.5, 0.1667, 0.1154], ["Si", 0.6667, 0.5, 0.1154], ["Si", 0.8333, 0.8333, 0.1154], ["Si", 0.6667, 1.0, 0.1154], ["Si", 0.8333, 0.3333, 0.1154], ["Si", 0.0, 0.6667, 0.1154], ["Si", 0.0, 0.1667, 0.1154], ["C", 0.1667, 0.6667, 0.1299], ["C", 0.3333, 0.0, 0.1299], ["C", 0.1667, 0.1667, 0.1299], ["C", 0.3333, 0.5, 0.1299], ["C", 0.5, 0.8333, 0.1299], ["C", 0.5, 0.3333, 0.1299], ["C", 0.6667, 0.6667, 0.1299], ["C", 0.8333, 0.0, 0.1299], ["C", 0.6667, 0.1667, 0.1299], ["C", 0.8333, 0.5, 0.1299], ["C", 0.0, 0.8333, 0.1299], ["C", 0.0, 0.3333, 0.1299], ["Si", 0.1667, 0.6667, 0.1732], ["Si", 0.3333, 0.0, 0.1732], ["Si", 0.1667, 0.1667, 0.1732], ["Si", 0.3333, 0.5, 0.1732], ["Si", 0.5, 0.8333, 0.1732], ["Si", 0.5, 0.3333, 0.1732], ["Si", 0.6667, 0.6667, 0.1732], ["Si", 0.8333, 0.0, 0.1732], ["Si", 0.6667, 0.1667, 0.1732], ["Si", 0.8333, 0.5, 0.1732], ["Si", 0.0, 0.8333, 0.1732], ["Si", 0.0, 0.3333, 0.1732], ["C", 1.0, 0.5, 0.1875], ["C", 0.1667, 0.8333, 0.1875], ["C", 0.0, 0.0, 0.1875], ["C", 0.1667, 0.3333, 0.1875], ["C", 0.3333, 0.6667, 0.1875], ["C", 0.3333, 0.1667, 0.1875], ["C", 0.5, 0.5, 0.1875], ["C", 0.6667, 0.8333, 0.1875], ["C", 0.5, 1.0, 0.1875], ["C", 0.6667, 0.3333, 0.1875], ["C", 0.8333, 0.6667, 0.1875], ["C", 0.8333, 0.1667, 0.1875], ["Si", 1.0, 0.5, 0.2309], ["Si", 0.1667, 0.8333, 0.2309], ["Si", 0.0, 0.0, 0.2309], ["Si", 0.1667, 0.3333, 0.2309], ["Si", 0.3333, 0.6667, 0.2309], ["Si", 0.3333, 0.1667, 0.2309], ["Si", 0.5, 0.5, 0.2309], ["Si", 0.6667, 0.8333, 0.2309], ["Si", 0.5, 1.0, 0.2309], ["Si", 0.6667, 0.3333, 0.2309], ["Si", 0.8333, 0.6667, 0.2309], ["Si", 0.8333, 0.1667, 0.2309], ["C", 0.1667, 0.6667, 0.2453], ["C", 0.3333, 0.0, 0.2453], ["C", 0.1667, 0.1667, 0.2453], ["C", 0.3333, 0.5, 0.2453], ["C", 0.5, 0.8333, 0.2453], ["C", 0.5, 0.3333, 0.2453], ["C", 0.6667, 0.6667, 0.2453], ["C", 0.8333, 0.0, 0.2453], ["C", 0.6667, 0.1667, 0.2453], ["C", 0.8333, 0.5, 0.2453], ["C", 0.0, 0.8333, 0.2453], ["C", 0.0, 0.3333, 0.2453], ["H", 0.1667, 0.6667, 0.2699], ["H", 0.3333, 0.0, 0.2699], ["H", 0.1667, 0.1667, 0.2699], ["H", 0.3333, 0.5, 0.2699], ["H", 0.5, 0.8333, 0.2699], ["H", 0.5, 0.3333, 0.2699], ["H", 0.6667, 0.6667, 0.2699], ["H", 0.8333, 0.0, 0.2699], ["H", 0.6667, 0.1667, 0.2699], ["H", 0.8333, 0.5, 0.2699], ["H", 0.0, 0.8333, 0.2699], ["H", 0.0, 0.3333, 0.2699], ["O", 0.5479, 0.5576, 0.7237], ["Hf", 0.4191, 0.1454, 0.7969], ["Hf", 0.3595, 0.5904, 0.819], ["O", 0.6681, 0.3325, 0.9614], ["Hf", 0.7094, 0.2116, 0.8716], ["O", 0.6826, 0.8404, 0.666], ["O", 0.5462, 0.2346, 0.8892], ["O", 0.8765, 0.2353, 0.7522], ["O", 0.5807, 0.1141, 0.7834], ["Hf", 0.6688, 0.681, 0.9314], ["O", 0.39, 0.2004, 0.842], ["O", 0.7477, 0.8546, 0.9049], ["O", 0.6558, 0.3431, 0.6642], ["O", 0.1723, 0.5275, 0.7992], ["Hf", 0.8332, 0.4861, 0.9359], ["Hf", 0.2001, 0.722, 0.9283], ["O", 0.6712, 0.8841, 0.8461], ["Hf", 0.5769, 0.9074, 0.6964], ["O", 0.0169, 0.1486, 0.9075], ["O", 0.154, 0.8151, 0.6638], ["O", 0.1865, 0.3787, 0.6673], ["Hf", 0.7405, 0.5341, 0.8], ["O", 0.2979, 0.2508, 0.7904], ["Hf", 0.6006, 0.7361, 0.7596], ["O", 0.8105, 0.4502, 0.7189], ["O", 0.9929, 0.5079, 0.6655], ["O", 0.6949, 0.8448, 0.9625], ["O", 0.7285, 0.8917, 0.7236], ["O", 0.9985, 0.667, 0.9118], ["Hf", 0.7033, 0.2765, 0.7486], ["O", 0.6996, 0.5436, 0.9024], ["Hf", 0.3039, 0.9753, 0.8659], ["O", 0.9995, 0.0003, 0.6646], ["O", 0.9576, 0.4769, 0.8432], ["O", 0.2471, 0.8749, 0.7194], ["O", 0.1789, 0.8354, 0.9625], ["Ca", 0.2599, 0.7123, 0.7594], ["O", 0.2542, 0.3676, 0.7271], ["O", 0.3893, 0.7168, 0.8528], ["O", 0.1863, 0.545, 0.9096], ["O", 0.453, 0.5391, 0.7808], ["Hf", 0.0672, 0.8519, 0.817], ["Hf", 0.404, 0.082, 0.7031], ["O", 0.2937, 0.9498, 0.8139], ["Hf", 0.182, 0.1511, 0.9294], ["O", 0.4944, 0.5003, 0.6669], ["Hf", 0.8389, 0.0398, 0.931], ["Hf", 0.313, 0.4977, 0.9313], ["O", 0.2491, 0.0451, 0.9033], ["O", 0.0856, 0.7676, 0.7757], ["O", 0.4511, 0.74, 0.7244], ["O", 0.49, 0.6506, 0.9074], ["Hf", 0.6151, 0.9752, 0.8146], ["O", 0.819, 0.15, 0.6683], ["Hf", 0.113, 0.925, 0.747], ["Ca", 0.9892, 0.3248, 0.6995], ["O", 0.9998, 0.5147, 0.9622], ["Hf", 0.9117, 0.5978, 0.869], ["O", 0.8172, 0.668, 0.6676], ["Hf", 0.931, 0.0842, 0.7668], ["Hf", 0.9597, 0.3716, 0.8075], ["O", 0.1617, 0.5699, 0.7157], ["Hf", 0.5, 0.3799, 0.8735], ["O", 0.3684, 0.6909, 0.6657], ["O", 0.519, 0.0224, 0.8524], ["O", 0.8364, 0.1726, 0.9626], ["O", 0.0076, 0.0313, 0.7285], ["O", 0.5782, 0.3535, 0.7768], ["O", 0.5093, 0.9815, 0.9638], ["O", 0.4695, 0.7816, 0.7906], ["O", 0.1185, 0.78, 0.858], ["O", 0.8119, 0.6483, 0.9612], ["Hf", 0.0664, 0.6715, 0.6965], ["O", 0.3407, 0.4185, 0.8456], ["O", 0.0023, 0.0176, 0.9603], ["O", 0.3352, 0.1481, 0.6675], ["O", 0.0318, 0.2221, 0.8043], ["O", 0.7824, 0.1916, 0.8293], ["O", 0.4836, 0.9934, 0.6667], ["O", 0.1842, 0.3293, 0.9612], ["O", 0.8445, 0.4358, 0.7823], ["Hf", 0.4077, 0.3659, 0.7514], ["O", 0.324, 0.1055, 0.7496], ["O", 0.3261, 0.1637, 0.963], ["O", 0.7412, 0.944, 0.7822], ["O", 0.746, 0.6832, 0.7731], ["O", 0.6929, 0.0664, 0.9016], ["O", 0.3434, 0.3424, 0.9081], ["O", 0.5882, 0.0822, 0.7203], ["O", 0.364, 0.8722, 0.9013], ["O", 0.1186, 0.0222, 0.8461], ["O", 0.8363, 0.3937, 0.8961], ["Ca", 0.4706, 0.1099, 0.9336], ["O", 0.0424, 0.9864, 0.7859], ["Hf", 0.1949, 0.2172, 0.8291], ["Hf", 0.8704, 0.8724, 0.6953], ["Hf", 0.548, 0.8433, 0.8827], ["O", 0.5018, 0.53, 0.9613], ["O", 0.8738, 0.6926, 0.8307], ["O", 0.5221, 0.2963, 0.7195], ["Hf", 0.6628, 0.4796, 0.695], ["Hf", 0.3466, 0.5358, 0.6974], ["O", 0.9606, 0.7694, 0.7175], ["O", 0.6634, 0.4477, 0.8425], ["O", 0.3163, 0.6578, 0.9616]]}, "structure_after_r2scan": {"lattice_angstrom": [[9.228, 5.328, 0.0], [-9.228, 5.328, 0.0], [0.0, 0.0, 43.623]], "sites_fractional": [["Si", 0.9976, 0.5003, 0.6273], ["Si", 0.1653, 0.8315, 0.6266], ["Si", 0.9999, 0.0007, 0.6278], ["Si", 0.1658, 0.3387, 0.6295], ["Si", 0.3392, 0.672, 0.6284], ["Si", 0.3325, 0.1641, 0.6292], ["Si", 0.4963, 0.4974, 0.6296], ["Si", 0.6699, 0.835, 0.6276], ["Si", 0.497, 0.9994, 0.6281], ["Si", 0.6635, 0.3319, 0.627], ["Si", 0.8297, 0.6649, 0.6285], ["Si", 0.8297, 0.1637, 0.6303], ["C", 0.1685, 0.6659, 0.6137], ["C", 0.3317, 0.999, 0.6135], ["C", 0.1673, 0.1697, 0.6155], ["C", 0.3338, 0.502, 0.6144], ["C", 0.5037, 0.8366, 0.6139], ["C", 0.4965, 0.3325, 0.614], ["C", 0.6639, 0.6649, 0.6147], ["C", 0.8339, 0.0006, 0.6137], ["C", 0.6645, 0.1653, 0.6143], ["C", 0.8312, 0.5006, 0.6135], ["C", 0.9974, 0.8318, 0.6139], ["C", 0.997, 0.3321, 0.6147], ["Si", 0.1674, 0.6661, 0.5705], ["Si", 0.3334, 0.0002, 0.5704], ["Si", 0.167, 0.1676, 0.5712], ["Si", 0.3334, 0.5002, 0.5709], ["Si", 0.5009, 0.8341, 0.5705], ["Si", 0.4987, 0.3331, 0.5708], ["Si", 0.6659, 0.666, 0.5708], ["Si", 0.8333, 0.0003, 0.5706], ["Si", 0.6663, 0.1661, 0.5708], ["Si", 0.8329, 0.5004, 0.5704], ["Si", 0.9989, 0.8325, 0.5705], ["Si", 0.9993, 0.3326, 0.5711], ["C", 0.1667, 0.5, 0.5562], ["C", 0.3333, 0.8333, 0.5562], ["C", 0.1667, 1.0, 0.5562], ["C", 0.3333, 0.3333, 0.5562], ["C", 0.5, 0.6667, 0.5562], ["C", 0.5, 0.1667, 0.5562], ["C", 0.6667, 0.5, 0.5562], ["C", 0.8333, 0.8333, 0.5562], ["C", 0.6667, 1.0, 0.5562], ["C", 0.8333, 0.3333, 0.5562], ["C", 0.0, 0.6667, 0.5562], ["C", 0.0, 0.1667, 0.5562], ["Si", 0.1667, 0.5, 0.5128], ["Si", 0.3333, 0.8333, 0.5128], ["Si", 0.1667, 1.0, 0.5128], ["Si", 0.3333, 0.3333, 0.5128], ["Si", 0.5, 0.6667, 0.5128], ["Si", 0.5, 0.1667, 0.5128], ["Si", 0.6667, 0.5, 0.5128], ["Si", 0.8333, 0.8333, 0.5128], ["Si", 0.6667, 1.0, 0.5128], ["Si", 0.8333, 0.3333, 0.5128], ["Si", 0.0, 0.6667, 0.5128], ["Si", 0.0, 0.1667, 0.5128], ["C", 0.1667, 0.6667, 0.4983], ["C", 0.3333, 0.0, 0.4983], ["C", 0.1667, 0.1667, 0.4983], ["C", 0.3333, 0.5, 0.4983], ["C", 0.5, 0.8333, 0.4983], ["C", 0.5, 0.3333, 0.4983], ["C", 0.6667, 0.6667, 0.4983], ["C", 0.8333, 0.0, 0.4983], ["C", 0.6667, 0.1667, 0.4983], ["C", 0.8333, 0.5, 0.4983], ["C", 0.0, 0.8333, 0.4983], ["C", 0.0, 0.3333, 0.4983], ["Si", 0.1667, 0.6667, 0.455], ["Si", 0.3333, 0.0, 0.455], ["Si", 0.1667, 0.1667, 0.455], ["Si", 0.3333, 0.5, 0.455], ["Si", 0.5, 0.8333, 0.455], ["Si", 0.5, 0.3333, 0.455], ["Si", 0.6667, 0.6667, 0.455], ["Si", 0.8333, 0.0, 0.455], ["Si", 0.6667, 0.1667, 0.455], ["Si", 0.8333, 0.5, 0.455], ["Si", 0.0, 0.8333, 0.455], ["Si", 0.0, 0.3333, 0.455], ["C", 1.0, 0.5, 0.4407], ["C", 0.1667, 0.8333, 0.4407], ["C", 0.0, 0.0, 0.4407], ["C", 0.1667, 0.3333, 0.4407], ["C", 0.3333, 0.6667, 0.4407], ["C", 0.3333, 0.1667, 0.4407], ["C", 0.5, 0.5, 0.4407], ["C", 0.6667, 0.8333, 0.4407], ["C", 0.5, 1.0, 0.4407], ["C", 0.6667, 0.3333, 0.4407], ["C", 0.8333, 0.6667, 0.4407], ["C", 0.8333, 0.1667, 0.4407], ["Si", 1.0, 0.5, 0.3973], ["Si", 0.1667, 0.8333, 0.3973], ["Si", 0.0, 0.0, 0.3973], ["Si", 0.1667, 0.3333, 0.3973], ["Si", 0.3333, 0.6667, 0.3973], ["Si", 0.3333, 0.1667, 0.3973], ["Si", 0.5, 0.5, 0.3973], ["Si", 0.6667, 0.8333, 0.3973], ["Si", 0.5, 1.0, 0.3973], ["Si", 0.6667, 0.3333, 0.3973], ["Si", 0.8333, 0.6667, 0.3973], ["Si", 0.8333, 0.1667, 0.3973], ["C", 0.1667, 0.6667, 0.3829], ["C", 0.3333, 0.0, 0.3829], ["C", 0.1667, 0.1667, 0.3829], ["C", 0.3333, 0.5, 0.3829], ["C", 0.5, 0.8333, 0.3829], ["C", 0.5, 0.3333, 0.3829], ["C", 0.6667, 0.6667, 0.3829], ["C", 0.8333, 0.0, 0.3829], ["C", 0.6667, 0.1667, 0.3829], ["C", 0.8333, 0.5, 0.3829], ["C", 0.0, 0.8333, 0.3829], ["C", 0.0, 0.3333, 0.3829], ["H", 0.1667, 0.6667, 0.3583], ["H", 0.3333, 0.0, 0.3583], ["H", 0.1667, 0.1667, 0.3583], ["H", 0.3333, 0.5, 0.3583], ["H", 0.5, 0.8333, 0.3583], ["H", 0.5, 0.3333, 0.3583], ["H", 0.6667, 0.6667, 0.3583], ["H", 0.8333, 0.0, 0.3583], ["H", 0.6667, 0.1667, 0.3583], ["H", 0.8333, 0.5, 0.3583], ["H", 0.0, 0.8333, 0.3583], ["H", 0.0, 0.3333, 0.3583], ["Si", 0.9978, 0.5013, 0.9993], ["Si", 0.166, 0.8344, 0.0005], ["Si", 0.9972, 0.9999, 0.9997], ["Si", 0.1647, 0.3299, 0.9993], ["Si", 0.3281, 0.6646, 0.9996], ["Si", 0.3308, 0.1648, 0.0006], ["Si", 0.4951, 0.5018, 0.9994], ["Si", 0.6676, 0.8341, 0.0007], ["Si", 0.4964, 0.992, 0.0001], ["Si", 0.6648, 0.3305, 0.9993], ["Si", 0.8283, 0.6623, 0.9994], ["Si", 0.8305, 0.1671, 0.0002], ["C", 0.1643, 0.6664, 0.0143], ["C", 0.3324, 0.9995, 0.0149], ["C", 0.164, 0.1648, 0.0144], ["C", 0.3288, 0.4983, 0.0139], ["C", 0.4977, 0.827, 0.0145], ["C", 0.4989, 0.3349, 0.013], ["C", 0.6645, 0.6651, 0.0141], ["C", 0.8326, 0.0009, 0.0147], ["C", 0.6631, 0.1645, 0.0142], ["C", 0.8306, 0.4981, 0.014], ["C", 0.9957, 0.8314, 0.0131], ["C", 0.9998, 0.3345, 0.0133], ["Si", 0.1664, 0.6665, 0.0576], ["Si", 0.3333, 1.0, 0.0577], ["Si", 0.1658, 0.1662, 0.0577], ["Si", 0.3324, 0.4997, 0.0575], ["Si", 0.4994, 0.8317, 0.0577], ["Si", 0.5001, 0.3338, 0.0572], ["Si", 0.6662, 0.6661, 0.0576], ["Si", 0.8333, 0.0002, 0.0578], ["Si", 0.6658, 0.1664, 0.0574], ["Si", 0.8328, 0.4996, 0.0575], ["Si", 0.9989, 0.8329, 0.0572], ["Si", 0.0002, 0.3338, 0.0572], ["C", 0.1667, 0.5, 0.072], ["C", 0.3333, 0.8333, 0.072], ["C", 0.1667, 1.0, 0.072], ["C", 0.3333, 0.3333, 0.072], ["C", 0.5, 0.6667, 0.072], ["C", 0.5, 0.1667, 0.072], ["C", 0.6667, 0.5, 0.072], ["C", 0.8333, 0.8333, 0.072], ["C", 0.6667, 1.0, 0.072], ["C", 0.8333, 0.3333, 0.072], ["C", 0.0, 0.6667, 0.072], ["C", 0.0, 0.1667, 0.072], ["Si", 0.1667, 0.5, 0.1154], ["Si", 0.3333, 0.8333, 0.1154], ["Si", 0.1667, 1.0, 0.1154], ["Si", 0.3333, 0.3333, 0.1154], ["Si", 0.5, 0.6667, 0.1154], ["Si", 0.5, 0.1667, 0.1154], ["Si", 0.6667, 0.5, 0.1154], ["Si", 0.8333, 0.8333, 0.1154], ["Si", 0.6667, 1.0, 0.1154], ["Si", 0.8333, 0.3333, 0.1154], ["Si", 0.0, 0.6667, 0.1154], ["Si", 0.0, 0.1667, 0.1154], ["C", 0.1667, 0.6667, 0.1299], ["C", 0.3333, 0.0, 0.1299], ["C", 0.1667, 0.1667, 0.1299], ["C", 0.3333, 0.5, 0.1299], ["C", 0.5, 0.8333, 0.1299], ["C", 0.5, 0.3333, 0.1299], ["C", 0.6667, 0.6667, 0.1299], ["C", 0.8333, 0.0, 0.1299], ["C", 0.6667, 0.1667, 0.1299], ["C", 0.8333, 0.5, 0.1299], ["C", 0.0, 0.8333, 0.1299], ["C", 0.0, 0.3333, 0.1299], ["Si", 0.1667, 0.6667, 0.1732], ["Si", 0.3333, 0.0, 0.1732], ["Si", 0.1667, 0.1667, 0.1732], ["Si", 0.3333, 0.5, 0.1732], ["Si", 0.5, 0.8333, 0.1732], ["Si", 0.5, 0.3333, 0.1732], ["Si", 0.6667, 0.6667, 0.1732], ["Si", 0.8333, 0.0, 0.1732], ["Si", 0.6667, 0.1667, 0.1732], ["Si", 0.8333, 0.5, 0.1732], ["Si", 0.0, 0.8333, 0.1732], ["Si", 0.0, 0.3333, 0.1732], ["C", 1.0, 0.5, 0.1875], ["C", 0.1667, 0.8333, 0.1875], ["C", 0.0, 0.0, 0.1875], ["C", 0.1667, 0.3333, 0.1875], ["C", 0.3333, 0.6667, 0.1875], ["C", 0.3333, 0.1667, 0.1875], ["C", 0.5, 0.5, 0.1875], ["C", 0.6667, 0.8333, 0.1875], ["C", 0.5, 1.0, 0.1875], ["C", 0.6667, 0.3333, 0.1875], ["C", 0.8333, 0.6667, 0.1875], ["C", 0.8333, 0.1667, 0.1875], ["Si", 1.0, 0.5, 0.2309], ["Si", 0.1667, 0.8333, 0.2309], ["Si", 0.0, 0.0, 0.2309], ["Si", 0.1667, 0.3333, 0.2309], ["Si", 0.3333, 0.6667, 0.2309], ["Si", 0.3333, 0.1667, 0.2309], ["Si", 0.5, 0.5, 0.2309], ["Si", 0.6667, 0.8333, 0.2309], ["Si", 0.5, 1.0, 0.2309], ["Si", 0.6667, 0.3333, 0.2309], ["Si", 0.8333, 0.6667, 0.2309], ["Si", 0.8333, 0.1667, 0.2309], ["C", 0.1667, 0.6667, 0.2453], ["C", 0.3333, 0.0, 0.2453], ["C", 0.1667, 0.1667, 0.2453], ["C", 0.3333, 0.5, 0.2453], ["C", 0.5, 0.8333, 0.2453], ["C", 0.5, 0.3333, 0.2453], ["C", 0.6667, 0.6667, 0.2453], ["C", 0.8333, 0.0, 0.2453], ["C", 0.6667, 0.1667, 0.2453], ["C", 0.8333, 0.5, 0.2453], ["C", 0.0, 0.8333, 0.2453], ["C", 0.0, 0.3333, 0.2453], ["H", 0.1667, 0.6667, 0.2699], ["H", 0.3333, 0.0, 0.2699], ["H", 0.1667, 0.1667, 0.2699], ["H", 0.3333, 0.5, 0.2699], ["H", 0.5, 0.8333, 0.2699], ["H", 0.5, 0.3333, 0.2699], ["H", 0.6667, 0.6667, 0.2699], ["H", 0.8333, 0.0, 0.2699], ["H", 0.6667, 0.1667, 0.2699], ["H", 0.8333, 0.5, 0.2699], ["H", 0.0, 0.8333, 0.2699], ["H", 0.0, 0.3333, 0.2699], ["O", 0.5793, 0.5423, 0.7289], ["Hf", 0.4714, 0.1767, 0.8116], ["Hf", 0.3435, 0.5593, 0.8156], ["O", 0.6728, 0.333, 0.961], ["Hf", 0.7051, 0.1831, 0.8711], ["O", 0.6811, 0.8381, 0.6665], ["O", 0.5545, 0.2338, 0.8902], ["O", 0.8674, 0.21, 0.7536], ["O", 0.5765, 0.0908, 0.7866], ["Hf", 0.655, 0.6669, 0.933], ["O", 0.3538, 0.1843, 0.852], ["O", 0.7347, 0.8406, 0.9052], ["O", 0.6569, 0.3368, 0.6639], ["O", 0.1773, 0.5078, 0.789], ["Hf", 0.8288, 0.4846, 0.9325], ["Hf", 0.2052, 0.7334, 0.9299], ["O", 0.6956, 0.9777, 0.8534], ["Hf", 0.5593, 0.8819, 0.6968], ["O", 0.0072, 0.1359, 0.9089], ["O", 0.162, 0.8227, 0.6638], ["O", 0.1733, 0.3657, 0.667], ["Hf", 0.7428, 0.5131, 0.8013], ["O", 0.3193, 0.2225, 0.7925], ["Hf", 0.5973, 0.707, 0.7603], ["O", 0.8128, 0.4211, 0.7187], ["O", 0.9921, 0.5101, 0.6647], ["O", 0.6892, 0.8386, 0.9629], ["O", 0.7196, 0.8764, 0.7256], ["O", 0.0047, 0.6636, 0.9108], ["Hf", 0.694, 0.2486, 0.7491], ["O", 0.6682, 0.5162, 0.9064], ["Hf", 0.2965, 0.9759, 0.8674], ["O", 0.9933, 0.9903, 0.6652], ["O", 0.0593, 0.4639, 0.8422], ["O", 0.2498, 0.8618, 0.7197], ["O", 0.1692, 0.8341, 0.9633], ["Ca", 0.2603, 0.6977, 0.756], ["O", 0.2702, 0.3694, 0.7288], ["O", 0.4548, 0.7402, 0.8448], ["O", 0.1765, 0.5517, 0.9065], ["O", 0.4542, 0.5138, 0.7835], ["Hf", 0.0733, 0.8302, 0.8168], ["Hf", 0.3982, 0.0732, 0.7012], ["O", 0.2925, 0.971, 0.8145], ["Hf", 0.173, 0.1383, 0.9307], ["O", 0.4914, 0.4951, 0.6681], ["Hf", 0.8298, 0.0286, 0.9327], ["Hf", 0.2939, 0.489, 0.9298], ["O", 0.2386, 0.0208, 0.9078], ["O", 0.1002, 0.763, 0.7756], ["O", 0.4477, 0.7064, 0.7239], ["O", 0.4768, 0.6379, 0.9072], ["Hf", 0.5774, 0.9326, 0.8145], ["O", 0.823, 0.153, 0.6671], ["Hf", 0.1133, 0.9178, 0.7467], ["Ca", 0.9693, 0.3214, 0.6993], ["O", 0.9911, 0.5126, 0.9615], ["Hf", 0.0003, 0.5693, 0.8682], ["O", 0.8171, 0.6612, 0.6678], ["Hf", 0.9083, 0.0512, 0.7673], ["Hf", 0.9703, 0.3597, 0.8036], ["O", 0.1584, 0.5566, 0.7132], ["Hf", 0.4911, 0.3684, 0.8768], ["O", 0.3675, 0.6899, 0.6662], ["O", 0.5085, 0.0526, 0.8473], ["O", 0.8325, 0.1659, 0.9632], ["O", 0.9928, 0.0086, 0.7296], ["O", 0.5858, 0.3321, 0.7762], ["O", 0.4888, 0.9675, 0.9641], ["O", 0.456, 0.7545, 0.7865], ["O", 0.1594, 0.7698, 0.855], ["O", 0.8071, 0.6435, 0.9607], ["Hf", 0.0761, 0.6737, 0.6953], ["O", 0.299, 0.3875, 0.8418], ["O", 0.9975, 0.0108, 0.9614], ["O", 0.3372, 0.1494, 0.6666], ["O", 0.0176, 0.1953, 0.803], ["O", 0.7911, 0.2513, 0.8305], ["O", 0.4858, 0.9868, 0.6664], ["O", 0.177, 0.3261, 0.9611], ["O", 0.8527, 0.4291, 0.7805], ["Hf", 0.4085, 0.3347, 0.7512], ["O", 0.292, 0.1086, 0.7378], ["O", 0.3254, 0.1632, 0.9632], ["O", 0.7263, 0.9168, 0.7876], ["O", 0.7539, 0.679, 0.7806], ["O", 0.6735, 0.0517, 0.9081], ["O", 0.3271, 0.331, 0.9084], ["O", 0.5746, 0.056, 0.7215], ["O", 0.3742, 0.8671, 0.9001], ["O", 0.096, 0.9845, 0.8481], ["O", 0.8444, 0.3856, 0.8929], ["Ca", 0.4821, 0.118, 0.9349], ["O", 0.0423, 0.9731, 0.7873], ["Hf", 0.1778, 0.1763, 0.8261], ["Hf", 0.8638, 0.8607, 0.6955], ["Hf", 0.552, 0.8401, 0.8858], ["O", 0.4877, 0.5238, 0.9614], ["O", 0.9017, 0.6235, 0.8335], ["O", 0.5317, 0.2797, 0.7194], ["Hf", 0.6766, 0.4692, 0.6966], ["Hf", 0.3304, 0.5144, 0.6958], ["O", 0.9603, 0.7571, 0.7175], ["O", 0.5977, 0.3972, 0.8352], ["O", 0.3057, 0.6497, 0.9609]]}, "definitions": "The barrier for holes is the channel's valence edge less the insulator's, and that for electrons is the insulator's conduction edge less the channel's. By our own rule, the glass's valence edge passes over one filled level for every 20 anions, which in oxides usually puts it 0.2 to 0.7 eV under the highest, and with nitrogen can put it further. Its conduction edge passes over up to as many empty levels that are spread over fewer than ten atoms.", "run_times": ["r²SCAN and HSE06 on the channel's crystal (8 atoms): 8 s on 16 vCPUs (Intel Xeon).", "melt, quench and vibrations of the glass with PET-MAD, 6 runs (99 atoms): 1,165 to 2,119 s each on 4 vCPUs (AMD EPYC, Intel Xeon).", "r²SCAN relaxation of the glass in the DFT code, 6 runs (99 atoms): 106 to 568 s each on 16 vCPUs (AMD EPYC, Intel Xeon).", "levels of the glass in the DFT code, once with HSE06 and twice with dielectric-dependent PBE0, 6 runs (99 atoms): 459 to 1,024 s each on 16 vCPUs (AMD EPYC, Intel Xeon).", "melt and quench of the insulator on the channel with PET-MAD, 10 runs (273 atoms): 563 to 1,640 s each on 16 vCPUs (AMD EPYC, Intel Xeon).", "r²SCAN relaxation of the stack in the DFT code, 10 runs (369 atoms): 246 to 694 s each on 16 vCPUs (AMD EPYC, Intel Xeon)."]}